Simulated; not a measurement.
{"formula": "Y3Pt2Al9", "space_group": "Immm", "property": "orbital make-up of the electronic states", "method": {"name": "r²SCAN, with Löwdin's projections of the states", "program": "our DFT code", "known_error": "In our tests on 61 crystals, our DFT code and VASP agreed within 0.05 eV on a centre and 1 point on a share nine times in ten, but another choice of orbitals often changes a share by 10 to 60% of itself, and typically moves a centre by 0.1 eV, or by 0.3 for an early metal's d and 0.7 for a metal's p."}, "notes": ["Our DFT code projects the states on free atoms' orbitals, made orthogonal by Löwdin's method, and our own script averages over energy, so counts and shares are approximate.", "A shell's centre is the mean energy of the middle 80% of its filled states, over all its element's atoms, and its marks are the means around their 10% and 90% points. Its count includes its share of the bonds, so a formally empty shell has one too.", "Energies are from the Fermi level, and states are counted down to −12 eV, or −17 for Y 4d and Al 3p. A shell may have gaps between its marks, so its centre is a mean and needn't be a level. Weight in a distant band can pull a mark far out, and the centre too.", "Densities of states are of both spins, and are converged to about 5%, except beside narrow peaks and in dips. Those at the Fermi level are averaged over about 0.1 eV, so beside a steep edge they take in its tail.", "The rest of the states lies in shells that aren't named, such as most elements' outer s, or in no orbital, as between the atoms. Most metals' empty p shells aren't projected on, so their neighbours' counts and shares take in part of that weight.", "The d shell of Y is wide enough to take in part of the neighbours' states, so its weight in the filled states and at the Fermi level can be too high.", "These states are calculated without spin–orbit coupling, which would split Pt 5d."], "structure": {"cell": {"a": 4.235, "b": 10.021, "c": 12.309}, "sites": [["Y", "2a", 0, 0, 0], ["Y", "4i", 0, 0, 0.3122], ["Pt", "4h", 0, 0.2136, 0.5], ["Al", "2d", 0.5, 0, 0.5], ["Al", "8l", 0, 0.2822, 0.125], ["Al", "8l", 0, 0.3687, 0.3385]], "relaxed_in": "r²SCAN", "starting_structure": "a calculated one from the Alexandria database"}, "values": {"filled_shells": {"Y 4d": {"electrons_per_atom": 2.2, "centre_eV": -2.21, "lower_mark_eV": -6.2, "upper_mark_eV": -0.3}, "Pt 5d": {"electrons_per_atom": 9.0, "centre_eV": -4.19, "lower_mark_eV": -5.8, "upper_mark_eV": -2.2}, "Al 3p": {"electrons_per_atom": 2.2, "centre_eV": -3.3, "lower_mark_eV": -7.2, "upper_mark_eV": -0.8}}, "states_at_the_fermi_level_per_eV_per_atom": 0.33, "mean_states_per_eV_per_atom_in_ranges_from_the_fermi_level": {"−1.5 to 0 eV": 0.46, "−0.3 to 0 eV": 0.38, "0 to 0.3 eV": 0.27, "0 to 1.5 eV": 0.28}, "shares_at_the_fermi_level_percent": {"Y 4d": 42, "Al 3p": 37, "Pt 5d": 8, "the rest": 14}, "states_at_the_fermi_level_per_eV_per_atom_of_its_element": {"Y 4d": 0.65, "Pt 5d": 0.18, "Al 3p": 0.19}}, "ground_state": {"method": "r²SCAN", "program": "our DFT code", "energy_above_hull_meV_per_atom": 62, "magnetic_order": "none"}, "notes_on_the_results": {"notes": ["Within 1.5 eV of the Fermi level the density of states, per eV and atom and averaged over about 0.1 eV, is highest (0.63) at the lower end of that range. Within 1.5 eV of the Fermi level it is lowest (0.22) at +0.45 eV."]}, "run_times": {"this_property": ["Our DFT code, r²SCAN single point with density of states (14 atoms, 9×9×9 k-mesh, 17×17×17 k-mesh for the density of states): 78 s on 16 vCPUs (AMD EPYC)."]}}